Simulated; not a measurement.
{"formula": "CsBiSnS3", "space_group": "P2_1/m", "property": "relaxed structure and formation energy", "method": {"name": "r²SCAN+rVV10", "program": "dft"}, "notes": ["A learned potential took the relaxation's first steps, and DFT finished it. No distortion of lower symmetry was looked for, except any that an order of spins or orbitals brings, so the crystal may be unstable against one.", "The values with spin–orbit coupling rest on a further run, with no atom moved. All the others leave it out. In our tests on four compounds of Pb, formation energies lay 0.12 eV per atom below measured enthalpies on average without the coupling, and 0.03 below with it.", "The hull is built from a list of measured and predicted phases of these elements, in the same method. Most of those were relaxed by a learned potential and then loosely by DFT, which in a few left the potential's cell as it was.", "Without spin–orbit coupling, which lowers free atoms of Tl, Pb, Bi and Po, the cohesive energy is too high.", "A label such as S1 counts that element's sites, in the structure's order.", "Our list of phases has no other structure of this formula, so none was compared.", "Without spin–orbit coupling, the gap in r²SCAN+rVV10 of a compound of Pb, Bi or Po can be far wider than the real one, as it is in PbTe and Bi₂Te₃.", "With spin–orbit coupling a gap in r²SCAN+rVV10 is usually too narrow, so it needn't be nearer the real one than the gap without."], "values": {"formation_energy_eV_per_atom": -0.775, "energy_above_hull_meV_per_atom": 34, "cohesive_energy_eV_per_atom": 3.45, "band_gap_eV": 1.19, "gap_is_direct": false, "least_direct_gap_eV": 1.36, "density_g_per_cm3": 4.81, "volume_Å3_per_atom": 32.02, "magnetic_order": "none", "formation_energy_with_spin_orbit_eV_per_atom": -0.715, "band_gap_with_spin_orbit_eV": 0.8, "least_direct_gap_with_spin_orbit_eV": 0.99, "dimensions_of_bonding": 3, "is_polar": false, "nearest_neighbours_Å": {"Sn–S": 2.52, "Bi–S": 2.74, "Cs–S": 3.5}, "neighbours": {"Cs": "7 S (5 at 3.50 to 3.58 and 2 at 4.11 Å), 1 Sn at 3.73 Å and 2 Cs at 4.06 Å", "Bi": "6 S at 2.74 to 2.91 Å [BiS₆ octahedron, angles 85 to 94°]", "Sn": "3 S (1 at 2.52 and 2 at 2.64 Å) and 2 Sn at 3.18 Å [SnS₃, with angles of 98 and 101°]", "S1": "1 Sn at 2.52 Å, 2 Bi at 2.86 Å and 2 Cs at 3.58 Å", "S2": "3 Bi (1 at 2.74 and 2 at 2.82 Å) and 2 Cs at 3.50 Å", "S3": "2 Sn at 2.64 Å (101° apart), 1 Bi at 2.91 Å and 3 Cs (1 at 3.52 and 2 at 4.11 Å)"}, "shortest_distances_of_other_pairs_Å": {"Bi–Sn": 3.81, "Bi–Bi": 3.93}, "lowest_mixture_of_other_formulas": [{"formula": "CsSnS2", "space_group": "Pnma", "share_of_atoms": 0.5, "formation_energy_eV_per_atom": -1.012, "structure_is_from": "Alexandria"}, {"formula": "CsBi3S5", "space_group": "Pnma", "share_of_atoms": 0.375, "formation_energy_eV_per_atom": -0.694, "structure_is_from": "the Materials Project"}, {"formula": "SnS", "space_group": "Pnma", "share_of_atoms": 0.083, "formation_energy_eV_per_atom": -0.522, "structure_is_from": "the Materials Project"}, {"formula": "Bi", "share_of_atoms": 0.042}], "energy_above_that_mixture_meV_per_atom": 34}, "structure": {"cell": {"a": 8.789, "b": 4.061, "c": 11.56, "beta": 111.32}, "sites": [["Cs", "2e", 0.2208, 0.25, 0.2615], ["Bi", "2e", 0.6268, 0.25, 0.1493], ["Sn", "2e", 0.1476, 0.25, 0.5593], ["S", "2e", 0.1283, 0.25, 0.7718], ["S", "2e", 0.6114, 0.25, 0.9086], ["S", "2e", 0.649, 0.25, 0.407]], "relaxed_in": "r²SCAN+rVV10", "before_relaxation": {"source": "a calculated one from the Alexandria database", "space_group": "P2_1/m", "cell": {"a": 8.89, "b": 4.128, "c": 11.911, "beta": 110.69}, "sites": [["Cs", "2e", 0.2219, 0.25, 0.259], ["Bi", "2e", 0.6305, 0.25, 0.1463], ["Sn", "2e", 0.1501, 0.25, 0.5682], ["S", "2e", 0.1243, 0.25, 0.7745], ["S", "2e", 0.601, 0.25, 0.9039], ["S", "2e", 0.6478, 0.25, 0.3926]]}}, "notes_on_the_results": {"notes": ["Through its 6 S, Bi shares edges with 4 Bi and 2 Sn. Through its 3 S, Sn shares edges with 2 Bi, and corners with 2 Sn (Sn–S–Sn 101°). That count leaves out Cs.", "The formation energy is relative to bcc Cs, rhombohedral Bi, grey Sn and orthorhombic S₈.", "No moments survive from a start with parallel spins.", "The band gap is indirect, from a point near k = (0.48, 0.14, −0.04) to a point near k = (0.08, 0, −0.36). The least direct gap lies at a point near k = (0, 0, 0.22). Here k is in the reciprocal axes of the conventional cell."], "on_the_method": {"known_error": "On compounds with a large volume per atom in our tests, it missed measured formation enthalpies by 0.06 eV per atom and volumes by 1.7% on average. Its competing phases and elements may have used any of our builds. Put on one zero, their energies agreed within 0.13 meV per atom in nine of ten, but about one magnetic run in fifty ended in another state."}}, "run_times": {"relaxation_and_ground_state": ["The learned potential PET-MAD, first guess at the structure, which DFT may not use (12 atoms): 12 s on 4 vCPUs (AMD EPYC).", "r²SCAN+rVV10 single point, 2 runs (12 atoms): 11 s (18 k-points) and 20 s (30 k-points, spin-polarised) on 4 vCPUs (Intel Xeon).", "r²SCAN+rVV10 single point (12 atoms, 120 k-points): 6 s on 16 vCPUs (AMD EPYC).", "r²SCAN+rVV10 relaxation (12 atoms, 30 k-points, 10 steps): 16 s on 16 vCPUs (Intel Xeon).", "r²SCAN+rVV10 single point with band energies, 3 runs (12 atoms, 30 k-points): from 12 s (bands at 41 k-points) to 15 s (bands at 42 k-points) on 16 vCPUs (Intel Xeon), summing to 41 s.", "r²SCAN+rVV10 single point with band energies (12 atoms, 30 k-points, bands at 15 k-points): 17 s on 4 vCPUs (Intel Xeon).", "r²SCAN+rVV10+SOC single point with band energies, 2 runs (12 atoms, 18 k-points): 12 s (bands at 17 k-points) and 19 s (with a search for the band edges over many further k-points) on 16 vCPUs (Intel Xeon).", "Together these used 29 vCPU-minutes."]}}